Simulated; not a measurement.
{"formula": "Cu14AuAs", "space_group": "Amm2", "property": "Mössbauer parameters", "of": {"nucleus": "197Au"}, "method": {"name": "r²SCAN", "program": "dft", "known_error": "Those of linear gold(I) were 11 to 38% too small, and those of square-planar gold(III) up to 1.9 mm/s off, most of all where the measured one is near zero."}, "notes": ["Spin–orbit coupling is left out, which can move the gradients at and beside Au. In our tests it moved some heavy elements' by next to nothing, and Bi's in Bi₂Se₃ by over half.", "Where the asymmetry is near 1, the signs and Vzz's axis say little.", "The line was fitted to shifts from −1.47 to +2.45 mm/s, so one outside that range may be further off."], "structure": {"cell": {"a": 8.41, "b": 5.256, "c": 8.866}, "sites": [["Cu", "2a", 0, 0, 0], ["Cu", "2a", 0, 0, 0.5001], ["Cu", "4c", 0.24, 0, 0.1683], ["Cu", "4c", 0.2455, 0, 0.6676], ["Cu", "4d", 0, 0.2476, 0.7488], ["Cu", "4e", 0.5, 0.2466, 0.0866], ["Cu", "8f", 0.2386, 0.2482, 0.9219], ["Au", "2b", 0.5, 0, 0.3383], ["As", "2b", 0.5, 0, 0.8345]], "relaxed_in": "r²SCAN", "starting_structure": "a calculated one from the Alexandria database"}, "values": {"sites": {"Au": {"isomer_shift_mm_per_s": null, "quadrupole_splitting_mm_per_s": -1.59, "Vzz_1e21_V_per_m2": -13.2, "asymmetry": 0.94, "Vzz_axis": "along c"}}}, "ground_state": {"method": "r²SCAN", "program": "dft", "energy_above_hull_meV_per_atom": 58, "magnetic_order": "none"}, "notes_on_the_results": {"notes": ["The parameters are for atoms at rest. Velocities are for the γ ray of 77.3 keV. The splitting has the sign of eQVzz, for the ground level's tabulated quadrupole moment Q of +547 mb (Stone, IAEA, INDC(NDS)-0833, 2021).", "At Au the isomer shift comes out as +2.63 mm/s.", "At Au, a coarser mesh of k-points changes the quadrupole splitting by 0.15 mm/s.", "By Löwdin's projections in the DFT code, Au's d orbitals hold 9.68 electrons, and dxy + dx²−y² − (dxz + dyz)/2 − dz² is −0.02, with z along the axis of Vzz. These counts move charge from anions to cations, so they compare only between sites with like neighbours, and to about 0.03 electron. A positive imbalance makes Vzz more positive, but uneven p orbitals, which aren't counted, often outweigh it.", "The isomer shift is against a source in Pt, from the density at the nucleus by a straight line that is fitted to the measured shifts of 12 sites. It misses those by nearly a fifth of their range, so the shift isn't given as a value."]}, "run_times": {"this_property": ["r²SCAN single point with electric field gradients (16 atoms, 960 k-points): 4.6 min on 4 vCPUs (Intel Xeon).", "r²SCAN single point with electric field gradients on a coarser k-mesh as a check (16 atoms, 500 k-points): 2.1 min on 4 vCPUs (Intel Xeon).", "r²SCAN single point (16 atoms, 1,080 k-points): 1.7 min on 16 vCPUs (Intel Xeon).", "Together these used 54 vCPU-minutes."]}}